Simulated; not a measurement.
{"formula": "LaNi2P2", "space_group": "P4/nmm", "property": "electric field gradients and quadrupole couplings", "method": {"name": "r²SCAN", "program": "our DFT code", "known_error": "In our tests on 74 crystals, 83 quadrupole couplings of various elements lay typically 10% from the measured ones, and within 25% four times in five, though small ones can be far off."}, "notes": ["The gradients are for atoms at rest. Vzz is the tensor's principal value of largest size. A coupling is the size of eQVzz/h, for the isotope's tabulated quadrupole moment Q (Stone, IAEA, INDC(NDS)-0833, 2021). A site's number counts its element's sites in the structure's order."], "caution": "Some of these results are doubtful; see the notes after them.", "structure": {"origin_choice": 2, "cell": {"a": 4.093, "c": 9.209}, "sites": [["La", "2c", 0.25, 0.25, 0.2507], ["Ni", "2a", 0.75, 0.25, 0], ["Ni", "2c", 0.25, 0.25, 0.6098], ["P", "2b", 0.75, 0.25, 0.5], ["P", "2c", 0.25, 0.25, 0.8737]], "relaxed_in": "r²SCAN", "starting_structure": "a calculated one from the Alexandria database"}, "values": {"sites": {"La": {"Vzz_1e21_V_per_m2": -0.1, "asymmetry": 0.0, "Vzz_axis": "along c (towards a neighbouring Ni)", "isotope": "139La", "quadrupole_coupling_size_MHz": 0.474, "highest_NQR_line_MHz": 0.102}, "Ni1": {"Vzz_1e21_V_per_m2": 0.85, "asymmetry": 0.0, "isotope": "61Ni", "quadrupole_coupling_size_MHz": 3.33, "highest_NQR_line_MHz": 1.67}, "Ni2": {"Vzz_1e21_V_per_m2": -0.47, "asymmetry": 0.0, "isotope": "61Ni", "quadrupole_coupling_size_MHz": 1.82, "highest_NQR_line_MHz": 0.911}, "P1": {"Vzz_1e21_V_per_m2": -5.61, "asymmetry": 0.0}, "P2": {"Vzz_1e21_V_per_m2": 1.58, "asymmetry": 0.0}}}, "ground_state": {"method": "r²SCAN", "program": "our DFT code", "energy_above_hull_meV_per_atom": 9, "magnetic_order": "none"}, "notes_on_the_results": {"notes": ["At La, a coarser mesh of k-points changes the gradient by 26%.", "The gradient at Ni1 and Ni2 is less sure than the known error says. In our repeats of gradients over 0.3 × 10²¹ V/m² that passed our other checks, our DFT code's and VASP's sizes differed by over a quarter at 17 of 48 sites of Ni and 12 of 44 of Ir, against 4% of all others.", "At Ni1, Ni2, P1 and P2, a coarser mesh of k-points may change the gradient by up to a quarter, or by 0.04 × 10²¹ V/m² where it is small."]}, "run_times": {"this_property": ["Our DFT code, r²SCAN single point with electric field gradients (10 atoms, 2,400 k-points): 31 s on 16 vCPUs (Intel Xeon).", "Our DFT code, r²SCAN single point with electric field gradients (10 atoms, 1,210 k-points): 68 s on 4 vCPUs (Intel Xeon).", "Together these used 13 vCPU-minutes."]}}